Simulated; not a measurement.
{"material": "amorphous SiO₂/largely crystalline HfO₂ with an oxide layer of 50% Dy and 50% Gd", "family": "dipole layers between amorphous silica and largely crystalline hafnia", "design": {"dopant": "Dy", "codopant": "Gd", "share": 50}, "added_cations_1e14_per_cm2": {"Dy": 3.63, "Gd": 3.63}, "method": "Learned potentials made this structure. NEP89 quenched the two films, and PET-MAD relaxed them, and then, with every mass set to 25 u, melted the middle of the stack at 5000 K, held it at 3200 K for 4.5 ps, cooled it to 1400 K in 9 ps and then to 100 K, and relaxed it. r²SCAN in VASP at 420 eV (PAW, Γ point, dipole correction) then relaxed it for up to 12 steps, towards 0.12 eV/Å. Atoms tagged 0 stayed where the potentials put them, and those tagged 2 moved as one body. A threshold shift is the vacuum step of a blank, which is the same stack with a layer of HfO₂, less this stack's. The learned potential is poor for open 4f shells, so it melted Y in place of Dy, and only the DFT relaxation tells the two apart. There Dy is trivalent, with its 4f electrons held in the core, so their levels are left out of the gap. The learned potential is poor for open 4f shells, so it melted Y in place of Gd, and only the DFT relaxation tells the two apart. There Gd is trivalent, with its 4f electrons held in the core, so their levels are left out of the gap. Our DFT code has no PAW file of Eu, Gd or Yb with 4f in the core, so VASP calculated these cells. The undoped ones are our DFT code's.", "check_against_measurements": "This method missed its check: for six elements, differences between mean shifts were 0.32 V off, where 0.25 was allowed and predicting no change gives 0.44. That supports a large change's direction, and not its size. The other quantities are unchecked. Measured with Dy alone, in other stacks: about −0.25 V from a 1 nm cap, of which an unknown share reached the interface (Van Elshocht et al., Journal of Vacuum Science and Technology B 27, 209, 2009). Measured with Gd alone, in other stacks: about −0.35 V from a cap of unknown dose, though +0.11 V without the gate's silicon overlayer (Caraveo-Frescas et al., Applied Physics Letters, 2012).", "limits": "There is no silicon channel, gate metal or fixed charge, and the layer was put at the interface by hand. The potentials have no explicit long-range electrostatics. PET-MAD's energies favour large dipoles more than r²SCAN's do, so it probably exaggerates differences between layers. The slab's free faces can set its gap. The melt's height is fixed by an assumed volume for each oxide, which the added thickness mostly repeats.", "note": "This is one small glass. Its step scatters from glass to glass by 0.6 to 1.2 V, depending on the layer, so only the mean of many is a prediction. A state's shares are of its weight inside VASP's PAW spheres, and another division would give other shares.", "caution": "Some of these results are doubtful; see the notes after them.", "zero_of_the_shifts": "The blank only adds HfO₂ to HfO₂, which should shift nothing, yet its vacuum step lies 0.26 ± 0.05 V from that of the stack with no layer, for an unknown cause. So the zero of these shifts is unsure by about that much, and those from the blank were mostly more negative than the measured ones.", "threshold_shift_of_all_cells_V": {"mean": -0.397, "standard_error": 0.07, "cells": 128, "mean_from_the_stack_with_no_layer": -0.133}, "r2SCAN": {"vacuum_step_hafnia_less_silica_eV": -0.841, "slab_gap_eV": 4.069, "highest_filled_state_shares": {"O": 0.86, "Si": 0.0, "Hf": 0.01, "Gd": 0.07, "Dy": 0.07}, "lowest_empty_state_shares": {"O": 0.26, "Si": 0.06, "Hf": 0.2, "Gd": 0.33, "Dy": 0.15}, "threshold_shift_V": -0.777, "largest_force_left_eV_per_angstrom": 0.207, "dopants": {"Dy": {"effective_coordination_number": 6.15, "oxygen_bond_angstrom": 2.284, "share_of_its_oxygens_on_Si": 0.32, "share_of_its_oxygens_on_Hf": 0.63}, "Gd": {"effective_coordination_number": 4.68, "oxygen_bond_angstrom": 2.227, "share_of_its_oxygens_on_Si": 0.5, "share_of_its_oxygens_on_Hf": 0.44}}, "Si_O_Si_bridges": 41, "oxygens_on_one_Si": 14, "O_O_bonds": 0}, "structure_from_the_learned_potentials": {"cell_angstrom": [10.5, 10.5, 30.0], "elements": "O O O O O O Si Si O Si Si O Si Si O O O Si O O O O O Si O Si O O O O O O Si O O Si Si Si O Si O O O O Si O O O Si O O Si Si Si O Si O O O Si O Si O O O Si O O O Si O O O Hf O Hf O O Hf O O O O O Hf Hf O O O O O O Hf O Hf O O O O Hf O O O O O O Hf Hf Hf Hf O O Hf O O O Hf Hf O O O Hf O O O Hf Hf Hf O Hf O O O Hf Hf O O Hf O O O O O Hf Gd Dy O O Gd O O O O Gd Gd Dy O O Dy O O O O Dy", "tags": "01001011010111000000111110000110010111011001010100001110001000111111111121122112221212221211211211112221111212112222212221212222212112111211211111111111111111111111", "positions_angstrom": [[6.141, 8.973, 7.724], [0.503, 3.238, 13.232], [9.391, 1.949, 9.484], [10.166, 5.298, 6.678], [0.925, 7.672, 10.26], [6.963, 2.756, 8.836], [8.36, 3.199, 9.578], [3.369, 0.814, 12.173], [1.742, 6.793, 5.906], [4.747, 8.951, 10.904], [8.683, 5.002, 7.284], [8.592, 0.232, 11.54], [6.476, 2.021, 14.396], [5.063, 7.871, 16.449], [5.403, 3.307, 6.878], [3.148, 7.397, 8.082], [1.824, 9.548, 8.407], [3.17, 6.574, 6.678], [3.683, 3.306, 8.856], [4.172, 9.455, 9.473], [6.219, 9.442, 11.418], [6.677, 1.012, 13.156], [9.33, 6.288, 11.062], [3.556, 3.273, 10.475], [4.73, 7.28, 10.775], [0.199, 6.823, 6.428], [8.494, 9.266, 7.0], [4.538, 7.1, 5.949], [6.724, 8.22, 5.428], [3.868, 1.742, 10.905], [2.837, 4.312, 13.668], [7.877, 6.436, 7.062], [0.592, 8.653, 8.994], [2.103, 3.611, 11.121], [10.077, 9.801, 9.477], [9.009, 0.393, 9.98], [0.24, 6.973, 11.574], [5.155, 0.186, 16.532], [7.638, 0.006, 9.238], [8.239, 5.238, 11.621], [4.008, 1.479, 13.462], [3.407, 5.007, 6.929], [8.854, 4.558, 8.857], [1.07, 5.709, 12.222], [5.357, 8.448, 6.367], [7.87, 2.308, 15.154], [4.016, 9.436, 6.709], [5.122, 5.21, 18.921], [8.147, 7.855, 6.218], [7.968, 3.675, 6.598], [6.979, 1.038, 6.891], [7.304, 10.127, 7.711], [0.942, 1.641, 13.634], [5.313, 5.783, 10.378], [7.82, 9.16, 13.57], [4.506, 4.257, 7.845], [0.11, 7.644, 7.83], [5.345, 5.358, 8.758], [8.34, 5.137, 13.222], [3.329, 9.028, 8.157], [9.567, 7.525, 5.45], [6.842, 2.643, 7.226], [8.247, 3.684, 11.108], [10.32, 5.311, 16.765], [3.726, 9.73, 11.931], [7.303, 10.168, 12.436], [4.488, 4.528, 11.035], [6.376, 7.854, 17.458], [6.73, 5.796, 11.22], [1.665, 4.262, 12.54], [0.122, 8.044, 12.729], [1.736, 0.955, 12.39], [10.354, 3.575, 24.57], [3.215, 9.307, 18.906], [1.383, 8.048, 18.63], [10.352, 10.265, 23.044], [5.103, 9.147, 22.757], [6.582, 0.15, 17.345], [5.043, 6.499, 20.481], [5.102, 6.425, 22.558], [5.103, 3.896, 22.748], [6.851, 3.576, 24.567], [3.288, 0.047, 20.902], [8.602, 9.15, 22.752], [5.08, 1.252, 20.445], [6.853, 5.014, 23.038], [10.355, 6.381, 24.51], [10.35, 1.132, 24.521], [6.842, 5.246, 20.948], [1.602, 9.146, 22.753], [10.375, 5.336, 20.764], [3.317, 5.282, 20.905], [1.602, 7.673, 24.141], [6.718, 7.718, 20.348], [3.472, 3.831, 18.83], [8.604, 3.9, 22.755], [3.68, 0.308, 17.246], [5.032, 6.692, 15.365], [10.354, 0.033, 20.891], [6.953, 9.296, 19.044], [5.11, 1.174, 22.56], [8.603, 6.428, 22.555], [3.35, 8.821, 24.572], [6.891, 0.01, 20.886], [1.868, 5.406, 18.695], [8.736, 8.092, 18.781], [3.714, 2.949, 14.849], [1.603, 2.426, 24.146], [8.667, 6.686, 20.435], [5.102, 7.674, 24.144], [10.393, 7.837, 20.628], [6.827, 2.555, 20.826], [10.355, 5.012, 23.038], [3.353, 6.379, 24.514], [1.607, 6.423, 22.555], [10.351, 8.823, 24.568], [3.353, 10.26, 23.043], [10.346, 9.406, 19.15], [6.852, 6.382, 24.512], [6.853, 8.824, 24.57], [8.604, 1.18, 22.56], [1.623, 1.516, 20.492], [1.605, 3.893, 22.752], [8.365, 5.403, 18.857], [3.354, 3.573, 24.569], [3.354, 5.011, 23.039], [8.602, 7.678, 24.14], [5.104, 2.428, 24.142], [3.355, 1.131, 24.513], [8.593, 1.495, 20.514], [1.599, 1.173, 22.563], [5.374, 1.504, 15.562], [5.064, 9.972, 19.272], [6.853, 10.266, 23.045], [6.778, 3.931, 19.357], [8.58, 0.098, 19.026], [3.411, 2.559, 20.525], [8.603, 2.427, 24.147], [3.401, 3.496, 16.766], [1.694, 2.708, 18.725], [6.857, 1.133, 24.521], [10.234, 7.779, 15.96], [3.654, 7.906, 17.325], [1.596, 6.596, 20.37], [6.34, 5.544, 14.139], [9.383, 4.018, 15.114], [10.243, 0.769, 14.18], [10.321, 2.539, 20.498], [1.496, 6.761, 16.868], [10.324, 10.355, 17.17], [5.696, 3.453, 14.115], [1.944, 1.898, 14.914], [10.206, 2.668, 16.729], [9.838, 9.134, 14.29], [8.603, 1.214, 17.024], [1.49, 1.333, 17.01], [5.243, 2.622, 18.831], [5.119, 9.316, 15.663], [10.323, 4.01, 18.668], [7.661, 5.239, 15.736], [3.452, 7.764, 20.233], [1.626, 0.099, 18.986], [8.309, 2.72, 18.711], [8.52, 6.736, 16.995]]}, "structure_after_r2SCAN": {"cell_angstrom": [10.5, 10.5, 30.0], "elements": "O O O O O O Si Si O Si Si O Si Si O O O Si O O O O O Si O Si O O O O O O Si O O Si Si Si O Si O O O O Si O O O Si O O Si Si Si O Si O O O Si O Si O O O Si O O O Si O O O Hf O Hf O O Hf O O O O O Hf Hf O O O O O O Hf O Hf O O O O Hf O O O O O O Hf Hf Hf Hf O O Hf O O O Hf Hf O O O Hf O O O Hf Hf Hf O Hf O O O Hf Hf O O Hf O O O O O Hf Gd Dy O O Gd O O O O Gd Gd Dy O O Dy O O O O Dy", "tags": "01001011010111000000111110000110010111011001010100001110001000111111111121122112221212221211211211112221111212112222212221212222212112111211211111111111111111111111", "positions_angstrom": [[6.141, 8.973, 7.724], [0.361, 3.26, 13.035], [9.391, 1.949, 9.484], [10.166, 5.298, 6.678], [0.949, 7.677, 10.241], [6.963, 2.756, 8.836], [8.359, 3.198, 9.579], [3.264, 0.795, 12.134], [1.742, 6.793, 5.906], [4.694, 8.924, 10.91], [8.683, 5.002, 7.284], [8.53, 0.229, 11.531], [6.17, 1.99, 14.175], [4.8, 7.845, 16.146], [5.403, 3.307, 6.878], [3.148, 7.397, 8.082], [1.824, 9.548, 8.407], [3.17, 6.574, 6.678], [3.683, 3.306, 8.856], [4.172, 9.455, 9.473], [6.188, 9.345, 11.389], [6.402, 1.017, 12.908], [9.28, 6.343, 10.956], [3.526, 3.276, 10.467], [4.64, 7.256, 10.774], [0.199, 6.823, 6.428], [8.494, 9.266, 7.0], [4.538, 7.1, 5.949], [6.724, 8.22, 5.428], [3.817, 1.748, 10.905], [2.68, 4.351, 13.597], [7.877, 6.436, 7.062], [0.592, 8.653, 8.994], [2.061, 3.672, 11.041], [10.077, 9.801, 9.477], [9.006, 0.388, 9.986], [0.171, 7.027, 11.522], [4.846, 0.158, 16.336], [7.638, 0.006, 9.238], [8.21, 5.298, 11.551], [3.837, 1.43, 13.461], [3.407, 5.007, 6.929], [8.854, 4.558, 8.857], [0.98, 5.766, 12.173], [5.357, 8.448, 6.367], [7.606, 2.252, 14.863], [4.016, 9.436, 6.709], [4.827, 5.061, 18.652], [8.147, 7.855, 6.218], [7.968, 3.675, 6.598], [6.979, 1.038, 6.891], [7.304, 10.127, 7.711], [0.796, 1.683, 13.471], [5.263, 5.787, 10.364], [7.686, 9.31, 13.632], [4.506, 4.257, 7.845], [0.11, 7.644, 7.83], [5.345, 5.358, 8.758], [8.288, 5.229, 13.146], [3.329, 9.028, 8.157], [9.567, 7.525, 5.45], [6.842, 2.643, 7.226], [8.213, 3.722, 11.091], [10.025, 5.119, 16.526], [3.662, 9.718, 11.912], [7.202, 10.188, 12.384], [4.478, 4.515, 11.037], [6.129, 7.786, 17.126], [6.684, 5.829, 11.183], [1.546, 4.305, 12.444], [-0.017, 8.123, 12.638], [1.62, 0.958, 12.266], [10.031, 3.372, 24.244], [2.898, 9.144, 18.655], [1.097, 7.853, 18.371], [10.029, 10.062, 22.719], [4.78, 8.944, 22.432], [6.237, 0.056, 17.192], [4.742, 6.345, 20.18], [4.779, 6.222, 22.232], [4.78, 3.692, 22.422], [6.528, 3.373, 24.242], [2.939, -0.159, 20.574], [8.279, 8.947, 22.426], [4.763, 1.081, 20.145], [6.529, 4.811, 22.712], [10.032, 6.178, 24.184], [10.027, 0.929, 24.196], [6.533, 5.063, 20.645], [1.279, 8.942, 22.427], [10.042, 5.155, 20.476], [3.013, 5.062, 20.577], [1.279, 7.47, 23.816], [6.39, 7.529, 20.022], [3.145, 3.714, 18.701], [8.28, 3.697, 22.43], [3.37, 0.265, 17.033], [4.774, 6.693, 15.04], [10.044, -0.179, 20.596], [6.653, 9.135, 18.747], [4.787, 0.971, 22.235], [8.28, 6.225, 22.23], [3.026, 8.618, 24.246], [6.601, -0.168, 20.564], [1.52, 5.22, 18.468], [8.42, 7.907, 18.527], [3.512, 2.984, 14.792], [1.28, 2.223, 23.821], [8.332, 6.488, 20.139], [4.779, 7.471, 23.819], [10.073, 7.648, 20.335], [6.506, 2.364, 20.531], [10.032, 4.809, 22.713], [3.03, 6.176, 24.188], [1.284, 6.22, 22.23], [10.028, 8.62, 24.243], [3.029, 10.056, 22.718], [10.038, 9.181, 18.884], [6.529, 6.179, 24.187], [6.53, 8.62, 24.245], [8.281, 0.977, 22.235], [1.303, 1.31, 20.188], [1.281, 3.69, 22.426], [8.049, 5.223, 18.572], [3.031, 3.37, 24.243], [3.03, 4.808, 22.713], [8.279, 7.475, 23.814], [4.781, 2.225, 23.817], [3.032, 0.928, 24.187], [8.265, 1.297, 20.2], [1.276, 0.97, 22.238], [5.172, 1.525, 15.459], [4.746, 9.751, 19.029], [6.53, 10.063, 22.72], [6.454, 3.753, 19.071], [8.323, -0.095, 18.709], [3.087, 2.345, 20.307], [8.28, 2.224, 23.821], [3.17, 3.602, 16.618], [1.429, 2.526, 18.457], [6.534, 0.93, 24.195], [10.028, 7.55, 15.772], [3.411, 7.834, 17.052], [1.266, 6.431, 20.089], [6.109, 5.514, 13.858], [9.129, 3.897, 14.894], [10.1, 0.846, 14.064], [10.005, 2.317, 20.183], [1.291, 6.514, 16.589], [10.011, 10.132, 16.745], [5.428, 3.432, 13.902], [1.762, 1.976, 14.77], [9.918, 2.508, 16.534], [9.732, 9.155, 14.317], [8.281, 1.06, 16.689], [1.144, 1.161, 16.736], [4.893, 2.473, 18.599], [4.82, 9.323, 15.408], [10.019, 3.819, 18.418], [7.356, 5.073, 15.518], [3.128, 7.559, 19.941], [1.262, -0.094, 18.673], [7.974, 2.536, 18.437], [8.265, 6.564, 16.736]]}, "notes_on_the_results": {"known_limit": "Where our DFT code holds a lanthanide's 4f shell in the core, it uses pslibrary's PAW files with an added f projector. That projector was set by agreement with VASP, so a repeat in VASP isn't wholly independent. "}, "run_times": ["melt and quench of 2 cells with the learned potential PET-MAD, 64 runs (164 atoms): 2,118 to 5,476 s each on 4 vCPUs (AMD EPYC, Intel Xeon).", "r²SCAN relaxation in VASP, 128 runs (164 atoms): 1,031 to 5,583 s each on 16 vCPUs (AMD EPYC, Intel Xeon).", "HSE06 single point in VASP, 4 runs (164 atoms): 1,487 to 2,239 s each on 16 vCPUs (AMD EPYC)."]}